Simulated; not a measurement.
{"formula": "TlTbP2Se6", "space_group": "P2_1", "property": "effective masses", "method": {"name": "r²SCAN+rVV10 without spin–orbit coupling or phonons, as the bare bands' conductivity masses, averaged over each edge's carriers at 300 K", "program": "Our DFT code and BoltzTraP2 26.3.1", "known_error": "We have no test with 4f electrons in the core, and in our tests against HSE06 with spin–orbit coupling, r²SCAN's mean masses were 8% off for the electrons of 12 semiconductors and 13% off for the holes of nine, which were mostly too light."}, "notes": ["A carrier's mass is the harmonic mean over directions.", "The distance to the next band is the least at one k-point, among the states within 0.1 eV of the edge.", "Spin–orbit coupling on its heavy atoms can change the masses markedly.", "Real 4f levels, which are left out, can lie within the gap, and then take the place of a band edge.", "Coordinates of k are in the reciprocal axes of the conventional cell.", "The remaining notes are on the crystal's structure and ground state.", "Tb is calculated as trivalent, with its 4f electrons held in the core, so their moment and levels are left out. Its PAW file is pslibrary's, regenerated with an added f projector that was set by agreement with VASP.", "The gap in r²SCAN+rVV10 is typically 20 to 30% too narrow, by our tests.", "The ground state's values with spin–orbit coupling are our DFT code's without it, plus the changes that VASP finds in r²SCAN, since our DFT code can't add it with our PAW files that hold 4f electrons in the core."], "values": {"electron_mass_mₑ": 1.4, "electron_masses_by_direction_mₑ": {"at 19° from a": 0.98, "along b": 1.5, "at 19° from the normal to the ab plane": 2.2}, "electron_density_of_states_mass_mₑ": 1.5, "effective_density_of_conduction_states_at_300_K_per_cm3": 4.4e+19, "conduction_bottom_at": "Γ", "distance_to_the_next_conduction_band_eV": 0.34, "hole_mass_mₑ": 1.1, "hole_masses_by_direction_mₑ": {"along a": 0.62, "along b": 1.4, "along c": 2.6}, "hole_density_of_states_mass_mₑ": 1.3, "effective_density_of_valence_states_at_300_K_per_cm3": 3.5e+19, "valence_top_at": "zone-boundary point k = (0.5, 0, −0.5)", "distance_to_the_next_valence_band_eV": 0.09}, "structure": {"cell": {"a": 6.761, "b": 7.54, "c": 10.163, "beta": 90.83}, "sites": [["Tl", "2a", 0.1824, 0, 0.4916], ["Tb", "2a", 0.2862, 0.7779, 0.9981], ["P", "2a", 0.1865, 0.2865, 0.8225], ["P", "2a", 0.3125, 0.5065, 0.7012], ["Se", "2a", 0.0917, 0.6915, 0.2601], ["Se", "2a", 0.0993, 0.7178, 0.7297], ["Se", "2a", 0.129, 0.4113, 0.0164], ["Se", "2a", 0.3517, 0.411, 0.5057], ["Se", "2a", 0.425, 0.0859, 0.8275], ["Se", "2a", 0.4267, 0.0875, 0.1752]], "relaxed_in": "r²SCAN+rVV10", "starting_structure": "a calculated one from the Materials Project"}, "ground_state": {"method": "r²SCAN+rVV10", "program": "our DFT code", "energy_above_hull_meV_per_atom": 0, "magnetic_order_without_4f_moments": "none"}, "run_times": {"this_property": ["Our DFT code, r²SCAN+rVV10 single point with band energies, 5 runs (20 atoms, 24 k-points): from 21 s (bands at 33 k-points) to 1.9 min (bands at 320 k-points) on 16 vCPUs (AMD EPYC), summing to 6.5 min.", "BoltzTraP2, band interpolation and Boltzmann transport (20 atoms, 4 bands, 482 irreducible k-points): 3 s on 4 vCPUs (AMD EPYC).", "Together these used 1.7 vCPU-hours."]}}